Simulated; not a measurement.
{"material": "amorphous GeO₂", "defect": "As in place of Ge", "method": "These results are calculated by density functional theory, in the hybrid HSE06 unless a key names another functional. The film is modelled by 6 periodic cells, with no surface, which were chosen from 11 for a low energy and a wide gap. First the learned potential PET-MAD-S 1.6 quenched them from the melt at about 60 K/ps, with springs to keep hot anions from pairing. r²SCAN then aged each by keeping whichever of over 100 local disturbances lowered it, and r²SCAN+rVV10 relaxed it to zero stress. Plain r²SCAN then relaxed its atoms once more. Each site is a random Ge atom of a cell. The film only relaxes about the defect, and isn't melted or annealed with it, so an impurity that was there during growth may be bonded otherwise. Our plane-wave PAW DFT code relaxed each charge at fixed volume and spin, first in r²SCAN (500 eV) from distorted starts and from the neighbouring charges' structures, and then in HSE06 (450 eV) from the best of those, at the k-point (¼, ¼, ¼), with Γ too for the band edges. Spin–orbit coupling and zero-point motion are left out. Charged cells have Kumagai and Oba's correction, and vertical levels that of Gake et al., both in our own code, with the film's dielectric constants from perturbation theory in r²SCAN, at Γ in one to three of its cells.", "known_error": "In our tests, mostly on vacancies, H and main-group guests in oxides and nitrides, a site's thermodynamic level in HSE06 moved by 0.05 eV in VASP at the same structures (root mean square), by 0.2 in a cell four times as large, and by 0.2 with 60% more starts, which moved a mean of six sites by 0.1. Most hardly moved, and a few by 1 eV or more. Those starts moved HSE06's vertical levels by 0.4 eV, and formation energies in both HSE06 and r²SCAN by 0.2, apart from two sites in Si₃N₄. Where we compared them, HSE06's gaps of such cells lay from about 1.5 eV under measured ones (SiO₂ and AlN) to about 1 over (Nb₂O₅), so whether a level near an edge is in a real film's gap isn't settled.", "check_against_measurements": "In HSE06, eleven vertical levels in amorphous oxides were 0.9 eV from measured absorption, photoemission and detrapping energies (root mean square), which misses our bar of 0.6, though an absorption also has the attraction that these leave out. The error in a change was 1.2 eV, against 2.1 for predicting none. HSE06's thermodynamic levels in two silicate glasses failed against redox potentials in melts: under 80% of pairs were in order, and changes were worse than predicting none. A melt compensates each charge and these cells don't, and the errors follow the defect's charge, by about 1 eV for each unit.", "definitions": "A level is the Fermi level at which two relaxed charges are equal in energy, whatever barrier lies between them. A vertical level keeps the atoms of its first charge, and has no attraction between electron and hole. Each method's edges are its own highest filled and lowest empty levels of the same cell with nothing added. They can be tail states, and they and the film's own traps can lie on the miscoordinated atoms that a fast quench leaves. U is the level at which a charge gains an electron less that at which it loses one. It is given only at sites where every carrier is on or beside the defect, and the spin on the As changes in both steps with no bond between anions made or broken, so its mean needn't be the difference of the mean levels. A carrier counts as spread if under about half of it lies in a sphere of 15 atoms' volume. So small a cell can't hold a shallow, hydrogen-like state. A state with no unpaired electron is spin-restricted. Each method has its own state of each charge, which is the lowest that it found, except that one with a spread carrier has to be 0.7 eV lower to count, and one with a carrier trapped elsewhere 0.5 eV. Charges that weren't tried can be lower, as the film itself can trap further carriers. A bond is any contact within 0.45 Å of the covalent radii's sum that no third atom bridges at over 80°. Formation energies have the Fermi level at the method's own valence edge, and exchange atoms with black As and Ge. They leave out what the glass itself gained, where undoing the defect shows a gain. If the As held all the change, its formal valence would be the charge plus 4. An atom's spin or share is that in its Voronoi cell.", "charges_tried": ["+1", "0", "−1"], "site": "5 of 6", "place_angstrom": [10.08, 4.5, 0.68], "bonds_of_the_Ge_that_was_there_in_r2scan": "O at 1.73, O at 1.74, O at 1.75, O at 1.77 Å", "the_host_cells_atoms_by_number_of_bonds_in_r2scan": {"Ge": {"4": 36}, "O": {"2": 72}}, "structure_before_relaxing_made_from_the_r2scan_host": {"lattice_angstrom": [[12.326, -0.205, -0.277], [-0.206, 11.805, -0.128], [-0.279, -0.127, 11.4]], "positions_angstrom": {"Ge1": [4.34, 6.1, 3.84], "Ge2": [3.3, 0.14, 9.24], "Ge3": [2.19, 4.35, 8.9], "Ge4": [5.08, 2.06, 2.57], "Ge5": [4.16, 5.97, 7.0], "Ge6": [8.89, 7.92, 3.61], "Ge7": [11.45, 9.47, 8.55], "Ge8": [5.05, 1.23, 6.77], "Ge9": [4.36, 2.43, 10.8], "Ge10": [7.1, 5.72, 4.65], "Ge11": [1.97, 9.57, 7.82], "Ge12": [6.59, 3.94, 7.17], "Ge13": [1.63, 4.59, 3.51], "Ge14": [11.07, 9.94, 3.8], "Ge15": [8.91, 7.89, 9.43], "Ge16": [0.25, 2.47, 1.56], "Ge17": [8.96, 4.91, 8.85], "Ge18": [4.72, 11.15, 3.91], "Ge19": [4.97, 8.71, 7.75], "Ge20": [1.49, 6.27, 11.2], "Ge21": [6.52, 8.93, 5.05], "Ge22": [4.21, 7.78, 1.2], "Ge23": [-0.07, 11.8, -0.16], "Ge24": [9.91, 2.14, 8.42], "Ge25": [1.78, 11.07, 4.94], "Ge26": [0.57, 1.84, 8.25], "Ge27": [-0.16, 6.57, 2.27], "Ge28": [1.33, 9.04, 0.97], "Ge29": [6.85, 10.15, 9.62], "Ge30": [7.22, 1.48, 10.13], "Ge31": [10.77, -0.15, 6.56], "Ge32": [2.85, 2.35, 4.96], "Ge33": [10.52, 0.23, 1.87], "Ge34": [8.05, 2.21, 1.78], "Ge35": [7.4, 8.48, 0.58], "O36": [3.23, 10.33, 4.32], "O37": [3.37, 3.57, 9.93], "O38": [3.03, 5.42, 2.92], "O39": [0.95, 1.52, 0.26], "O40": [9.11, 6.57, 8.31], "O41": [0.83, 5.72, 1.1], "O42": [0.9, 7.92, 10.92], "O43": [11.26, 3.22, 0.68], "O44": [4.82, 0.31, 2.57], "O45": [10.51, 10.1, 7.22], "O46": [8.13, 7.38, 10.91], "O47": [8.25, 8.95, 4.89], "O48": [11.92, 1.11, 2.44], "O49": [7.26, 4.5, 8.68], "O50": [7.61, 4.64, 5.91], "O51": [4.96, 4.43, 6.87], "O52": [0.27, 5.69, 3.72], "O53": [1.84, 3.76, 5.03], "O54": [7.19, -0.01, 9.24], "O55": [3.48, 6.52, 0.2], "O56": [4.59, 0.12, 8.04], "O57": [5.86, 2.55, 9.88], "O58": [3.05, 9.11, 1.33], "O59": [0.45, 8.76, 8.11], "O60": [2.81, 5.73, 8.04], "O61": [5.49, 0.42, 5.3], "O62": [8.57, 6.21, 3.86], "O63": [5.26, 9.51, 9.26], "O64": [1.95, 0.91, 4.52], "O65": [11.51, 1.82, 9.05], "O66": [6.77, 2.4, 2.94], "O67": [8.04, 8.41, 2.18], "O68": [6.19, 7.2, 5.11], "O69": [1.93, 1.17, 9.05], "O70": [0.47, 10.14, 4.3], "O71": [5.85, 9.59, 6.51], "O72": [3.6, 6.4, 5.4], "O73": [4.69, 7.49, 2.85], "O74": [10.52, 8.55, 9.69], "O75": [5.76, 5.04, 3.75], "O76": [10.76, 0.04, 0.12], "O77": [9.85, 3.79, 7.83], "O78": [0.74, 10.65, 0.89], "O79": [4.7, 2.92, 1.1], "O80": [6.48, 2.19, 7.13], "O81": [3.96, 0.72, 10.73], "O82": [5.35, 7.01, 7.78], "O83": [0.32, 8.25, 2.21], "O84": [8.77, 2.19, 9.74], "O85": [7.5, 10.12, -0.07], "O86": [5.73, 8.04, 0.39], "O87": [-0.04, 0.96, 6.87], "O88": [5.91, 9.89, 3.72], "O89": [9.18, 1.11, 2.51], "O90": [10.6, 8.24, 3.83], "O91": [9.54, 0.94, 7.18], "O92": [7.43, 1.29, 0.43], "O93": [7.95, 9.15, 8.67], "O94": [2.52, 10.31, 9.31], "O95": [3.27, 8.54, 7.31], "O96": [9.59, 4.95, 10.46], "O97": [1.19, 3.42, 7.83], "O98": [1.78, 10.89, 6.68], "O99": [1.07, 5.17, 9.96], "O100": [1.54, 3.29, 2.34], "O101": [10.51, 5.95, 1.6], "O102": [3.54, 2.09, 6.54], "O103": [10.4, 10.38, 2.26], "O104": [-0.26, 11.12, 9.6], "O105": [10.32, 11.2, 4.77], "O106": [8.61, 3.82, 1.36], "O107": [4.12, 2.75, 3.84], "As108": [10.08, 4.5, 0.68]}}, "gap_in_hse06_ev": 5.19, "gap_in_r2scan_ev": 3.9, "levels": [{"charges": "+1/0", "above_valence_edge_in_hse06_ev": 3.97, "below_conduction_edge_in_hse06_ev": 1.23, "above_valence_edge_in_r2scan_ev": 2.81}, {"charges": "0/−1", "above_valence_edge_in_hse06_ev": 2.21, "below_conduction_edge_in_hse06_ev": 2.98, "above_valence_edge_in_r2scan_ev": 1.43}, {"charges": "+1/−1", "above_valence_edge_in_hse06_ev": 3.09, "below_conduction_edge_in_hse06_ev": 2.11, "above_valence_edge_in_r2scan_ev": 2.12}], "vertical_levels": [{"from_charge": "0", "to_charge": "+1", "above_valence_edge_in_hse06_ev": 0.34, "below_conduction_edge_in_hse06_ev": 4.86}, {"from_charge": "0", "to_charge": "−1", "above_valence_edge_in_hse06_ev": 3.72, "below_conduction_edge_in_hse06_ev": 1.48}, {"from_charge": "−1", "to_charge": "0", "above_valence_edge_in_hse06_ev": 1.05, "below_conduction_edge_in_hse06_ev": 4.14}], "u_by_charge_in_hse06_ev": {"0": -1.76}, "states_in_hse06": [{"charge": "+1", "unpaired_electrons": 0, "lowest_of_the_charges_tried_at_fermi_levels": "below 3.09 eV", "formation_energy_in_r2scan_ev": -0.12, "correction_included_in_hse06_ev": 0.31, "bonds_of_the_added_As": "O at 1.66, O at 1.67, O at 1.69, O at 1.70 Å", "unpaired_electrons_tried_in_either_method": [0], "starts": {"HSE06": 1, "r²SCAN": 8}, "largest_force_ev_per_angstrom": 0.037, "relaxed_positions_of_atoms_that_moved_over_0.15_angstrom": {"O48": [11.85, 1.24, 2.47], "O96": [9.48, 4.89, 10.56], "O106": [8.76, 3.76, 1.42]}}, {"charge": "0", "unpaired_electrons": 1, "carriers": "on or beside the defect", "formation_energy_in_r2scan_ev": 2.69, "bonds_of_the_added_As": "O at 1.71, O at 1.74, O at 1.74 Å", "atoms_with_most_spin": [{"atom": "As108", "spin": 0.33}, {"atom": "O101", "spin": 0.28, "from_the_added_atom_angstrom": 2.5, "bonds": "Ge at 1.77, Ge at 2.02 Å"}, {"atom": "O43", "spin": 0.14, "from_the_added_atom_angstrom": 1.7, "bonds": "As at 1.74, Ge at 1.78 Å"}], "unpaired_electrons_tried_in_either_method": [1], "starts": {"HSE06": 2, "r²SCAN": 14}, "largest_force_ev_per_angstrom": 0.042, "relaxed_positions_of_atoms_that_moved_over_0.15_angstrom": {"Ge3": [2.17, 4.46, 9.02], "Ge6": [9.14, 7.6, 3.27], "Ge13": [1.51, 4.68, 3.54], "Ge19": [5.12, 8.7, 7.56], "Ge20": [1.28, 6.36, 11.33], "Ge21": [6.73, 8.87, 4.84], "Ge27": [-0.25, 6.91, 2.48], "Ge28": [1.5, 9.16, 1.03], "Ge35": [7.37, 8.35, 0.49], "O41": [0.34, 5.97, 1.08], "O42": [0.89, 8.06, 11.01], "O43": [11.1, 3.12, 0.55], "O45": [10.65, 10.14, 7.29], "O47": [8.42, 8.7, 4.58], "O51": [4.89, 4.4, 7.03], "O52": [0.18, 5.8, 3.78], "O53": [1.7, 3.69, 4.96], "O55": [3.25, 6.51, 0.39], "O58": [3.24, 9.23, 1.2], "O62": [8.55, 6.0, 3.75], "O63": [5.36, 9.48, 9.09], "O67": [8.01, 8.23, 2.07], "O70": [0.43, 10.15, 4.5], "O71": [6.09, 9.51, 6.36], "O78": [0.86, 10.76, 1.0], "O83": [0.72, 8.36, 2.4], "O86": [5.73, 7.8, 0.34], "O90": [10.75, 8.18, 3.85], "O95": [3.4, 8.6, 7.18], "O98": [1.92, 10.94, 6.68], "O100": [1.35, 3.55, 2.2], "O101": [10.33, 6.67, 1.93], "O104": [-0.16, 11.07, 9.71]}}, {"charge": "−1", "unpaired_electrons": 0, "carriers": "on or beside the defect", "lowest_of_the_charges_tried_at_fermi_levels": "above 3.09 eV", "formation_energy_in_r2scan_ev": 4.12, "correction_included_in_hse06_ev": 0.19, "bonds_of_the_added_As": "O at 1.76, O at 1.78, O at 1.79 Å", "unpaired_electrons_tried_in_either_method": [0, 2], "starts": {"HSE06": 1, "r²SCAN": 17}, "largest_force_ev_per_angstrom": 0.035, "relaxed_positions_of_atoms_that_moved_over_0.15_angstrom": {"Ge3": [2.18, 4.5, 9.04], "Ge6": [9.25, 7.72, 3.31], "Ge7": [11.62, 9.45, 8.6], "Ge11": [2.13, 9.61, 7.79], "Ge13": [1.47, 4.7, 3.51], "Ge14": [11.03, 9.92, 4.1], "Ge16": [0.08, 2.5, 1.54], "Ge19": [5.12, 8.7, 7.52], "Ge20": [1.28, 6.43, 11.36], "Ge21": [6.71, 8.91, 4.8], "Ge23": [0.02, 11.76, -0.02], "Ge27": [-0.22, 7.02, 2.49], "Ge28": [1.61, 9.2, 1.1], "Ge33": [10.55, 0.1, 1.99], "Ge34": [7.97, 1.97, 1.77], "O41": [0.33, 6.06, 1.09], "O42": [0.93, 8.14, 11.06], "O43": [11.01, 2.98, 0.48], "O45": [10.7, 10.17, 7.32], "O47": [8.4, 8.84, 4.56], "O52": [0.19, 5.86, 3.77], "O53": [1.68, 3.73, 4.96], "O55": [3.27, 6.54, 0.38], "O56": [4.63, 0.28, 8.06], "O58": [3.35, 9.28, 1.16], "O59": [0.62, 8.81, 8.1], "O62": [8.64, 6.1, 3.76], "O63": [5.37, 9.44, 9.07], "O66": [6.73, 2.25, 2.96], "O67": [7.97, 8.25, 2.14], "O68": [6.24, 7.22, 4.96], "O70": [0.42, 10.2, 4.59], "O71": [6.06, 9.54, 6.32], "O74": [10.64, 8.47, 9.64], "O76": [10.85, -0.16, 0.26], "O78": [0.93, 10.78, 1.09], "O83": [0.94, 8.35, 2.48], "O85": [7.43, 9.99, -0.12], "O86": [5.78, 7.76, 0.34], "O89": [9.09, 0.87, 2.49], "O90": [10.73, 8.23, 4.25], "O92": [7.28, 1.09, 0.43], "O93": [8.11, 9.18, 8.66], "O94": [2.66, 10.35, 9.28], "O95": [3.4, 8.61, 7.17], "O96": [9.42, 4.79, 10.57], "O97": [1.17, 3.55, 7.99], "O98": [1.97, 10.99, 6.72], "O99": [1.03, 5.3, 10.08], "O100": [1.23, 3.56, 2.21], "O101": [10.43, 7.16, 2.0], "O103": [10.51, 10.3, 2.47], "O104": [-0.1, 11.03, 9.77], "O105": [10.28, 11.28, 4.91], "O106": [8.5, 3.52, 1.18], "As108": [10.0, 4.41, 0.83]}}]}